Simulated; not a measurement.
{"material": "amorphous SiO₂/largely crystalline HfO₂ with an oxide layer of 50% Be and 50% Ho, at 10.9×10¹⁴ cations/cm²", "family": "thinner and thicker dipole layers between amorphous silica and largely crystalline hafnia", "design": {"dopant": "Ho", "codopant": "Be", "share": 50, "cations": 12}, "added_cations_1e14_per_cm2": {"Be": 5.44, "Ho": 5.44}, "method": "Learned potentials made this structure. NEP89 quenched the two films, and PET-MAD relaxed them, and then, with every mass set to 25 u, melted the middle of the stack at 5000 K, held it at 3200 K for 4.5 ps, cooled it to 1400 K in 9 ps and then to 100 K, and relaxed it. r²SCAN in our DFT code at 500 eV (PAW, Γ point, dipole correction) then relaxed it for up to 12 steps, towards 0.12 eV/Å. Atoms tagged 0 stayed where the potentials put them, and those tagged 2 moved as one body. The undoped stacks' and crystalline oxides' values were calculated beforehand in our DFT code, with the same PAW files. A threshold shift is the vacuum step of a blank, which is the same stack with a layer of HfO₂, less this stack's. The learned potential is poor for open 4f shells, so it melted Y in place of Ho, and only the DFT relaxation tells the two apart. There Ho is trivalent, with its 4f electrons held in the core, so their levels are left out of the gap. The blank's layer has as many cations as this one. What HSE06 adds to the blank is taken from a blank with eight. No cell was tested for whether bonds still join the silica to the hafnia.", "check_against_measurements": "At this dose the method failed its check. With La, Al and Y, mean shifts from the blank were 0.37 V off, where predicting no shift gives 0.29, though the three came out in the measured order. From the stack with no layer, which wasn't the check's zero, they were 0.20 V off. The measured values were interpolated or scaled from other doses, and the other elements and quantities are unchecked at this one. No measured shift was compared for Be. No measured shift was compared for Ho.", "limits": "There is no silicon channel, gate metal or fixed charge, and the layer was put at the interface by hand. The potentials have no explicit long-range electrostatics. PET-MAD's energies favour large dipoles more than r²SCAN's do, so it probably exaggerates differences between layers. The slab's free faces can set its gap. The melt's height is fixed by an assumed volume for each oxide, which the added thickness mostly repeats.", "note": "This is one small glass. Its step scatters from glass to glass by 0.6 to 1.2 V, depending on the layer, so only the mean of many is a prediction. A state's shares are as our DFT code divides it among the atoms, and another division would give other shares.", "caution": "Some of these results are doubtful; see the notes after them.", "zero_of_the_shifts": "The blank only adds HfO₂ to HfO₂, which should shift nothing, yet its vacuum step lies 0.41 ± 0.05 V from that of the stack with no layer, for an unknown cause. So the zero of these shifts is unsure by about that much, and those from the blank were mostly more negative than the measured ones. This layer's mean shift is negative from the blank and positive from the stack with no layer, so the calculation doesn't show which way it moves a threshold.", "threshold_shift_of_all_cells_V": {"mean": -0.375, "standard_error": 0.075, "cells": 128, "mean_from_the_stack_with_no_layer": 0.035}, "r2SCAN": {"vacuum_step_hafnia_less_silica_eV": -1.437, "slab_gap_eV": 4.262, "highest_filled_state_shares": {"Si": 0.0, "O": 0.96, "Hf": 0.02, "Ho": 0.01, "Be": 0.01}, "lowest_empty_state_shares": {"Si": 0.0, "O": 0.4, "Hf": 0.6, "Ho": 0.0, "Be": 0.0}, "threshold_shift_V": -0.067, "largest_force_left_eV_per_angstrom": 0.085, "dopants": {"Be": {"effective_coordination_number": 3.24, "oxygen_bond_angstrom": 1.589, "share_of_its_oxygens_on_Si": 0.33, "share_of_its_oxygens_on_Hf": 0.4}, "Ho": {"effective_coordination_number": 5.77, "oxygen_bond_angstrom": 2.263, "share_of_its_oxygens_on_Si": 0.23, "share_of_its_oxygens_on_Hf": 0.62}}, "Si_O_Si_bridges": 44, "oxygens_on_one_Si": 8, "O_O_bonds": 0}, "structure_from_the_learned_potentials": {"cell_angstrom": [10.5, 10.5, 29.0], "elements": "Si O Si O O O O O O Si O O Si O O O Si O O O Si O O O Si O O O O O Si O Si Si Si Si Si Si O O O O O Si Si O O O Si O O Si O Si Si O O Si O Si O O O O Si O O O O O Si O O Hf O O O O O O O O Hf Hf O Hf O O Hf O O O O O O O O O Hf Hf Hf Hf Hf Hf Hf O Hf O O O O O Hf Hf Hf Hf O O O Hf O O O Hf O O O Hf O O O O O Hf Hf O O O O Hf O Hf O O O O O O Ho O Be O Be Be Be Ho Be Be Ho O O Ho O O O Ho O O O O Ho", "tags": "001010011000010001111111000001010000111000110110110101100110010001101110211221221112112121212112221212111221111211212211222211222212122112121221111111111111111111111111111", "positions_angstrom": [[4.132, 8.754, 5.902], [2.688, 8.373, 5.2], [9.054, 0.407, 13.451], [7.721, 10.191, 6.263], [9.624, 9.381, 13.896], [3.812, 10.216, 6.51], [1.936, 1.716, 6.021], [5.783, 1.552, 10.362], [5.646, 7.092, 11.018], [5.612, 3.394, 6.614], [0.353, 2.418, 8.11], [10.269, 0.332, 6.616], [8.254, 7.881, 8.438], [9.344, 2.939, 10.267], [8.756, 3.938, 7.873], [3.432, 5.638, 8.32], [9.342, 2.672, 8.704], [0.377, 3.237, 12.571], [1.683, 5.96, 12.606], [3.417, 0.546, 10.713], [4.43, 8.172, 11.035], [8.271, 3.482, 12.491], [6.114, 4.356, 13.617], [1.41, 6.456, 10.005], [0.407, 1.832, 6.572], [3.043, 1.366, 8.29], [9.001, 9.326, 8.42], [4.945, 4.82, 6.191], [0.233, 7.231, 5.522], [10.407, 7.754, 11.892], [9.237, 6.753, 5.96], [3.551, 7.926, 9.686], [8.638, 3.799, 6.246], [2.546, 6.866, 8.945], [3.883, 5.871, 6.765], [1.753, 7.31, 6.048], [0.647, 6.39, 11.425], [6.922, 4.36, 12.211], [1.376, 1.909, 10.59], [9.83, 2.774, 5.745], [2.514, 5.866, 5.87], [5.71, 3.415, 8.218], [7.489, 0.366, 13.248], [0.945, 1.701, 12.169], [7.04, 8.724, 6.044], [7.563, 5.799, 11.986], [10.06, 0.838, 12.236], [8.46, 1.379, 8.226], [5.355, 3.04, 9.798], [6.068, 4.026, 10.878], [4.424, 7.41, 6.79], [9.295, 7.995, 13.071], [5.634, 8.903, 5.24], [7.221, 7.19, 11.287], [9.624, 3.753, 11.631], [9.16, 6.843, 7.583], [8.917, 5.226, 5.532], [2.814, 1.758, 9.846], [8.011, 7.329, 9.895], [3.354, 1.25, 6.722], [6.888, 8.104, 7.566], [10.021, 5.251, 11.248], [7.098, 3.296, 5.949], [4.581, 2.198, 6.21], [8.854, 0.055, 7.376], [2.046, 1.354, 13.233], [5.337, 9.532, 11.158], [1.863, 7.658, 7.667], [7.855, 8.254, 12.337], [3.518, 7.952, 12.323], [4.899, 0.574, 11.358], [8.114, 7.74, 5.297], [9.293, 1.385, 23.746], [6.775, 1.44, 18.221], [8.275, 8.267, 16.381], [6.484, 1.382, 23.796], [9.294, 4.887, 23.743], [5.207, 4.77, 15.751], [1.554, 3.134, 21.984], [4.049, 8.383, 23.747], [2.933, 8.517, 19.996], [0.69, 6.672, 18.896], [1.79, 8.299, 18.061], [0.088, 10.132, 23.372], [2.915, 4.841, 20.074], [4.355, 3.219, 19.724], [4.044, 1.39, 23.741], [3.732, 3.106, 10.023], [7.922, 1.384, 22.273], [5.429, 1.449, 19.821], [4.085, 6.633, 21.787], [5.653, 8.606, 15.896], [9.3, 8.385, 23.746], [5.507, 5.024, 19.819], [3.783, 0.751, 15.407], [4.041, 4.887, 23.747], [6.483, 4.883, 23.797], [4.079, 3.14, 21.787], [9.378, 6.488, 16.112], [5.338, 6.634, 23.372], [6.701, 8.587, 17.592], [2.673, 4.885, 22.271], [9.386, 3.045, 19.743], [1.865, 5.036, 18.32], [4.546, 6.81, 19.717], [6.804, 3.134, 21.983], [0.091, 6.634, 23.368], [3.684, 5.874, 14.057], [0.118, 1.36, 19.944], [8.12, 4.628, 20.106], [0.491, 3.616, 18.7], [9.33, 3.133, 21.789], [7.096, 4.946, 18.349], [1.515, 1.497, 18.514], [7.921, 4.884, 22.272], [4.273, 10.221, 19.613], [9.333, 10.132, 21.788], [1.235, 4.884, 23.794], [0.37, 7.831, 16.548], [9.363, 10.192, 19.664], [1.234, 1.383, 23.8], [6.49, 8.385, 23.798], [6.808, 10.133, 21.98], [5.334, 3.134, 23.37], [8.756, 6.176, 18.109], [8.822, 8.276, 19.79], [6.809, 6.635, 21.986], [5.341, 10.132, 23.371], [1.557, 10.134, 21.984], [4.084, 10.131, 21.789], [0.435, 9.792, 18.438], [9.334, 6.635, 21.786], [2.538, 4.994, 16.427], [2.676, 8.385, 22.272], [2.67, 1.384, 22.273], [8.081, 1.365, 20.083], [3.262, 6.721, 18.162], [1.56, 6.636, 21.978], [8.273, 3.018, 18.026], [0.084, 3.133, 23.373], [3.618, 3.219, 14.272], [7.926, 8.384, 22.274], [1.241, 8.382, 23.795], [5.581, 10.3, 17.941], [7.789, 4.872, 16.06], [3.015, 2.981, 18.144], [6.435, 1.654, 16.156], [8.228, 10.394, 17.919], [1.768, 4.54, 14.388], [0.347, 1.506, 16.914], [6.597, 4.691, 15.147], [5.716, 3.28, 18.105], [3.313, 10.145, 16.429], [9.584, 6.985, 19.188], [4.579, 4.544, 14.211], [9.313, 2.962, 16.081], [3.458, 1.564, 13.832], [3.042, 6.683, 12.923], [5.904, 0.067, 14.686], [10.47, 4.733, 15.668], [5.579, 8.512, 19.66], [4.36, 2.804, 16.34], [9.372, 1.175, 14.844], [4.76, 0.996, 12.933], [5.952, 6.667, 17.872], [9.86, 9.881, 16.309], [2.889, 8.653, 16.361], [9.306, 6.802, 14.129], [2.928, 0.015, 17.972], [2.916, 1.38, 20.187], [4.203, 6.8, 16.097]]}, "structure_after_r2SCAN": {"cell_angstrom": [10.5, 10.5, 29.0], "elements": "Si O Si O O O O O O Si O O Si O O O Si O O O Si O O O Si O O O O O Si O Si Si Si Si Si Si O O O O O Si Si O O O Si O O Si O Si Si O O Si O Si O O O O Si O O O O O Si O O Hf O O O O O O O O Hf Hf O Hf O O Hf O O O O O O O O O Hf Hf Hf Hf Hf Hf Hf O Hf O O O O O Hf Hf Hf Hf O O O Hf O O O Hf O O O Hf O O O O O Hf Hf O O O O Hf O Hf O O O O O O Ho O Be O Be Be Be Ho Be Be Ho O O Ho O O O Ho O O O O Ho", "tags": "001010011000010001111111000001010000111000110110110101100110010001101110211221221112112121212112221212111221111211212211222211222212122112121221111111111111111111111111111", "positions_angstrom": [[4.132, 8.754, 5.902], [2.688, 8.373, 5.2], [9.07, 0.259, 13.278], [7.721, 10.191, 6.263], [9.62, 9.234, 13.747], [3.812, 10.216, 6.51], [1.936, 1.716, 6.021], [5.841, 1.378, 10.178], [5.606, 6.902, 11.009], [5.612, 3.394, 6.614], [0.353, 2.418, 8.11], [10.269, 0.332, 6.616], [8.254, 7.881, 8.438], [9.377, 2.863, 10.276], [8.756, 3.938, 7.873], [3.432, 5.638, 8.32], [9.342, 2.672, 8.704], [0.489, 3.072, 12.576], [1.72, 5.979, 12.586], [3.487, 0.395, 10.62], [4.469, 8.072, 11.01], [8.413, 3.373, 12.537], [6.204, 4.179, 13.489], [1.421, 6.404, 9.978], [0.407, 1.832, 6.572], [3.043, 1.366, 8.29], [9.001, 9.326, 8.42], [4.945, 4.82, 6.191], [0.233, 7.231, 5.522], [10.336, 7.664, 11.746], [9.237, 6.753, 5.96], [3.555, 7.901, 9.685], [8.638, 3.799, 6.246], [2.546, 6.866, 8.945], [3.883, 5.871, 6.765], [1.753, 7.31, 6.048], [0.673, 6.33, 11.395], [7.057, 4.192, 12.13], [1.446, 1.818, 10.566], [9.83, 2.774, 5.745], [2.514, 5.866, 5.87], [5.71, 3.415, 8.218], [7.526, 0.248, 12.984], [1.018, 1.529, 12.12], [7.04, 8.724, 6.044], [7.651, 5.631, 11.825], [10.12, 0.701, 12.113], [8.46, 1.379, 8.226], [5.423, 2.908, 9.753], [6.241, 3.804, 10.809], [4.424, 7.41, 6.79], [9.259, 7.842, 12.96], [5.634, 8.903, 5.24], [7.185, 7.039, 11.238], [9.742, 3.626, 11.643], [9.16, 6.843, 7.583], [8.917, 5.226, 5.532], [2.884, 1.67, 9.852], [7.974, 7.31, 9.874], [3.354, 1.25, 6.722], [6.888, 8.104, 7.566], [10.144, 5.107, 11.254], [7.098, 3.296, 5.949], [4.581, 2.198, 6.21], [8.854, 0.055, 7.376], [2.11, 1.107, 13.157], [5.443, 9.382, 11.04], [1.863, 7.658, 7.667], [7.761, 8.07, 12.352], [3.59, 7.934, 12.331], [4.992, 0.421, 11.215], [8.114, 7.74, 5.297], [9.475, 1.179, 23.458], [6.926, 1.231, 17.954], [8.441, 8.096, 16.156], [6.666, 1.177, 23.508], [9.476, 4.682, 23.455], [5.309, 4.559, 15.591], [1.736, 2.928, 21.696], [4.231, 8.178, 23.459], [3.092, 8.316, 19.727], [0.812, 6.478, 18.624], [1.934, 8.101, 17.775], [0.27, 9.926, 23.084], [3.076, 4.639, 19.796], [4.512, 3.019, 19.443], [4.226, 1.184, 23.454], [3.823, 2.994, 10.1], [8.104, 1.179, 21.985], [5.583, 1.239, 19.544], [4.267, 6.427, 21.499], [5.809, 8.392, 15.631], [9.482, 8.18, 23.458], [5.664, 4.823, 19.547], [3.917, 0.548, 15.183], [4.223, 4.682, 23.459], [6.665, 4.677, 23.509], [4.261, 2.935, 21.499], [9.542, 6.31, 15.92], [5.52, 6.428, 23.085], [6.854, 8.374, 17.326], [2.855, 4.679, 21.983], [9.541, 2.839, 19.46], [2.003, 4.85, 18.059], [4.701, 6.608, 19.44], [6.986, 2.929, 21.695], [0.273, 6.428, 23.08], [3.826, 5.703, 13.856], [0.276, 1.164, 19.658], [8.29, 4.421, 19.823], [0.64, 3.42, 18.42], [9.512, 2.927, 21.501], [7.239, 4.743, 18.083], [1.675, 1.305, 18.238], [8.103, 4.679, 21.984], [4.43, 10.012, 19.339], [9.515, 9.927, 21.501], [1.417, 4.679, 23.506], [0.524, 7.663, 16.27], [9.522, 9.999, 19.385], [1.416, 1.177, 23.512], [6.672, 8.18, 23.51], [6.99, 9.927, 21.693], [5.516, 2.929, 23.082], [8.866, 6.023, 17.886], [8.964, 8.092, 19.548], [6.991, 6.43, 21.698], [5.523, 9.927, 23.083], [1.739, 9.929, 21.696], [4.266, 9.925, 21.502], [0.586, 9.597, 18.16], [9.516, 6.43, 21.498], [2.664, 4.862, 16.183], [2.858, 8.18, 21.985], [2.852, 1.179, 21.985], [8.239, 1.163, 19.81], [3.399, 6.532, 17.902], [1.742, 6.43, 21.691], [8.434, 2.793, 17.746], [0.266, 2.927, 23.085], [3.705, 3.039, 14.086], [8.108, 8.179, 21.986], [1.423, 8.177, 23.508], [5.737, 10.084, 17.671], [7.914, 4.66, 15.874], [3.173, 2.788, 17.856], [6.513, 1.448, 15.9], [8.399, 10.219, 17.644], [1.914, 4.405, 14.201], [0.523, 1.318, 16.625], [6.703, 4.475, 14.992], [5.877, 3.068, 17.852], [3.456, 9.936, 16.183], [9.717, 6.79, 18.971], [4.681, 4.362, 14.047], [9.494, 2.794, 15.85], [3.55, 1.359, 13.68], [3.116, 6.629, 12.867], [6.0, -0.131, 14.463], [10.621, 4.571, 15.469], [5.737, 8.307, 19.4], [4.521, 2.564, 16.103], [9.362, 0.992, 14.688], [4.854, 0.858, 12.776], [6.079, 6.468, 17.597], [9.992, 9.715, 16.063], [3.053, 8.444, 16.097], [9.356, 6.609, 13.956], [3.079, -0.193, 17.707], [3.076, 1.185, 19.9], [4.368, 6.606, 15.884]]}, "notes_on_the_results": {"known_limit": "Where our DFT code holds a lanthanide's 4f shell in the core, it uses pslibrary's PAW files with an added f projector. That projector was set by agreement with VASP, so a repeat in VASP isn't wholly independent. "}, "run_times": ["melt and quench of 2 cells with the learned potential PET-MAD, 64 runs (171 atoms): 2,297 to 5,352 s each on 4 vCPUs (AMD EPYC, Intel Xeon).", "r²SCAN relaxation in our DFT code, 128 runs (171 atoms): 134 to 730 s each on 16 vCPUs (AMD EPYC, Intel Xeon).", "HSE06 single point in our DFT code, 4 runs (171 atoms): 404 to 484 s each on 16 vCPUs (AMD EPYC)."]}